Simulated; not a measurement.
{"film": "Mo", "face": "Mo(111)", "precursor": "MoF6", "co_reactants": ["B2H6"], "about": "A calculated cycle of thermal atomic layer deposition (ALD), in growth on one face of the film itself, so it says nothing of nucleation on another material. Its values are calculated, and use a measurement only where they say so. The precursor and the process may never have been tried, and volatility wasn't calculated. * marks an adsorbed species, (g) a gas and (s) a solid. Formulas show which atoms are joined, and no multiple bonds.", "caveat": "In rev-vdW-DF2's tests of this slab with Cl, CO and an adatom, a finer k-mesh than the energies' moved an energy of adsorption by up to 0.03 eV (1.5%), a wider cell (where the site was the same) by 0.010 eV (0.6%), and more held layers by 0.06 eV (3.7%), where the percentages are of those energies' mean size.", "series": ["Thermal ALD on Mo(111) with B2H6, in which the metal's precursor changes", "Thermal ALD on Mo(111) from MoF6, in which the co-reactant changes", "Thermal ALD from MoF6 and B2H6, in which the film or its face changes"], "conditions": "MoF6 at 10 Pa for 2 s, then B2H6 at 100 Pa for 10 s, each followed by 5 s in vacuum. Single BH3 units are in equilibrium with larger molecules, which are taken to land as such units with no barrier.", "method": {"slab": "The slab was cut from the crystal at rev-vdW-DF2's lattice (a = 3.149 Å), and is 9.7 Å thick, with its lowest 50% of atoms held. In rev-vdW-DF2 its surface energy is 8% above that of the lowest face that was tried, (110).", "dft": "Plane-wave PAW DFT in our DFT code. Each adsorbed fragment and each step was calculated alone on a slab about 11 to 14 Å wide. Learned potentials proposed poses and paths, and rev-vdW-DF2 gave the structures and the adsorbates' harmonic vibrations. r²SCAN+rVV10, optB88-vdW and RPBE are single points on those. optB88-vdW is close kin to rev-vdW-DF2, so their agreement shows little. RPBE has no dispersion, and can leave a molecule unbound on those structures, which acts as a false barrier to its landing, so its kinetics means little for bulky precursors.", "network": "The steps were listed by rule: the loss of each ligand, the scissions of small fragments, chosen transfers of H and of ligands, and the ways to volatile products. A step outside that list may be faster. A metal complex or silane that any of our cycles doses is taken only in the pose in which it lands, even where a step makes it on the face. Some have a form that is lower by 0.2 to about 2 eV, so such a step can be far too slow.", "rates": "Harmonic transition-state theory, on the adsorbates' own modes less a saddle's lowest, with those under 50 cm⁻¹ raised to that, and ideal gases with their full entropy. There's no tunnelling, and equivalent paths count once. Diffusion and a molecule's landing in its adsorbed state are assumed to have no barrier. An atom joins or leaves a solid, with no barrier, as a bare adatom. On a flat face a lone one usually lies well above the solid, so the last ligand may leave more easily at a real step or island. A metal atom can also do so with one of the face's O, as at a kink, and in a further run with one halogen. Either can give etching, which may or may not be real. Where DFT's layers of a compound film's own elements, or of Al or Zn, gather into islands, atoms also pass straight between those and the solids, which can speed etching as well as growth, though a step's values are a lone adatom's. Other atoms first have to leave theirs.", "simulation": "Our own mean-field rate equations, with 15 sites a nm² and nothing fitted to measurements, ran from the clean face for up to 100 cycles. Residues can go on building up for thousands, so even a growth that isn't marked as still changing may later fall, or stop. By-products never return, one with a metal, Si or B but no C or H leaves no faster than its vapour pressure in that functional allows (where it isn't also a reactant, and the calculated solids and 100 Pa of O2 can make it up; RPBE's is often many powers of ten above the others', and can give false etching), and the face keeps its structure. In a cycle, residues stay on top and block the face, and a solid that their chemical potentials favour is only noted. The precursor was also run by itself, on the steps that all its cycles on this face share, and once more with its metal's carbides, nitrides, oxides and phosphides free to grow and one atomic layer of the film within reach. Any carbon of its own can also become graphite, with no barrier, in a third such run, and in no other. In those three its own O, and its N except on a nitride, are crowded as its other fragments are. No other solid has a surface of its own, so the model can miss the growth of an oxide that ends a real window. The cycles ended sooner only where they repeated exactly, or were very slow to integrate. Any others are marked as still changing if their deposit varied by over 5% plus 0.005 atoms a nm² in the last 30, unless they swing. A swing's mean can depend on the time steps. Si or B that nothing takes up stays adsorbed, so its dose limits itself by assumption. Bare foreign adatoms that are under 1e-20 a site name no solid, unless the face also holds islands of them, or bare carbon chains.", "crowding": "A fragment's binding weakens as in DFT's layers of it, or of one with the same two or more atoms other than H, and steeply beyond the densest, which a small cell can make too sharp for a large ligand. Any other, and NH3, is raised by the layer's spreading pressure times its van der Waals footprint, and if it's volatile by at most its binding. Any attraction in DFT's layers is left out, unless single atoms gather into islands. A gas with a calculated vapour pressure counts as volatile above 1e-4 Pa, a sharp switch that can itself start or stop the growth. Only this cycle's own layers lend their curves, so another cycle on this face may crowd the same fragment differently. A molecule that may lie on top of the layer takes almost no room, so one that evaporates slowly can pile up past a layer. A metal complex's saddle is raised as its reactants are, and any other by the mean of its two sides. There are no hydrogen bonds between unlike species, so NH3 and H2O are hindered too much. In 5678 of our rev-vdW-DF2 calculations of a fragment or a saddle in a layer of another, made after this rule was chosen, the mean rise was 0.52 eV, and 0.80 eV by this rule, whose mean error was 0.50 eV (77% of the rises' mean size). 40% of those layers were of O, CO, Cl or F, and 75% on pure metals. A full layer can jam, since a step's products need their whole size in it, which can give a false lack of growth. Growth can be very sensitive to those sizes: making one residue 7% smaller cut one cycle's a hundredfold, and giving fragments that differ only in H their own sizes, in place of one, moved some onsets by over 200 K, in several functionals alike. The model also assumes that H crowds only H, that bare metal atoms crowd only each other, that a co-reactant's own O, N, halogen, Si, B, Al or Zn species crowd only each other (but for O beside a halide or oxide precursor), and that all the rest crowd each other. In DFT's layers those groups do crowd each other. The assumption stands in for a real layer's defects and for reactions on top of it, so the groups' amounts can add up to more than a real face holds. One further run has a single group. B with one or two H or halogens and no layer of its own is assumed to be crowded as B is, since by its footprint a full layer of B could never leave."}, "checks_against_measurements": ["This model missed our pass mark against published processes (70% of each outcome right, and temperatures within 50 K, better than guessing their median and 75% in order). So did an earlier version, whose cases guided its changes. It ran at its own doses, on flat faces, and is fitted to no case, but wasn't built blind to any. Growth counted, self-limited or not, at any temperature that the paper tried, unless one foreign solid stayed favoured. The figures are rev-vdW-DF2's. Its new cases are too few for a pass. Of 6 processes that grew the metal, it grew it in 3, but all of those are just old cases with one more dose. In 6 that grew an oxide or a nitride, it grew no metal, but nothing else either. For 7 precursors, its temperatures of decomposition were a mean 219 K from the published ones (42% of the absolute temperature; +162 K with its sign), or 120 K (23%; +40 K) if their carbon can become graphite, against 85 K for guessing their median. Many of the published ones are only upper bounds, and one is disputed. On the old cases, which are no test of the changes, it grew the metal in 19 of the 24 that did (RPBE in 4, and rev-vdW-DF2 in 2 if every adsorbate crowds every other), and wrongly in 3 of the 11 that didn't. It was off by 78 K (16%; +58 K) in 18 lowest reported temperatures of growth, against 47 K for guessing, and by 267 K (50%; +255 K) in 8 of decomposition, or 126 K (24%; +37 K) with graphite, against 86 K. Temperatures outside 50 to 650 °C count as those ends, and without graphite 9 of the 15 precursors didn't decompose below 650 °C. Most of the processes that grew the metal burn the ligands of Ru, Rh or Ir, and none confirms the model's growth from a chloride, or of a silicide or an aluminide.", "The model also missed our pass mark on published processes for Co, Cu, Ni, Pt, W and four nitrides, with no silicide or aluminide among them. They were listed beforehand, but the model was then changed after runs on closely related cycles, and a few weren't calculated. In rev-vdW-DF2 it grew the metal in 13 of 15 that did (7 if every adsorbate crowds every other, and 4 in RPBE), though two of those were only a Cu precursor's own decomposition. The count stayed at 13 until more of nitrogen's steps were added, which made it 14, but that came after these results had been seen, so the gain is no test. It grew the metal in just 2 of 12 more that had been set aside as poorer tests. It grew a conducting nitride in 2 of 10 that did, and only from 450 °C. Of 28 that gave an oxide, another nitride or nothing, it wrongly grew the conductor in 11 (4 with that crowding), and nothing in 14. With O₂ or O₃ as the only co-reactant, all 12 processes of Co, Cu, Ni and W really gave oxides, but it gave the metal in 7. It was off by a mean 122 K (23% of the absolute temperature; +89 K with its sign) in 11 lowest reported temperatures of growth, most of all on the nitrides, against 79 K for guessing their median. In 11 temperatures of decomposition, many only bounds and none on Cu or Ni, it was off by 264 K (51%; +264 K), or 135 K (26%; +84 K) with graphite, against 66 K. Those figures count as 650 °C the 2 that didn't grow below that, and the 7 that didn't decompose (1 with graphite).", "Against the tabulated enthalpies of 26 whole reactions of 12 precursors (halides, carbonyls and RuO₄), for each molecule of precursor, the mean absolute error was 1.57 eV (47% of the mean size) in rev-vdW-DF2, 1.59 (47%) in r²SCAN+rVV10, 1.94 (57%) in optB88-vdW and 1.76 (52%) in RPBE. Every one was too far uphill in every method, so the methods' spread doesn't show this error. VASP repeated three of them in all but RPBE, and was a further 0.05 to 0.36 eV uphill (2% to 13% of the error). In rev-vdW-DF2, 93 differences between them of over 0.3 eV (5.1 on average) were 15% off, and 95% had the right sign. So rev-vdW-DF2 missed our pass mark (0.5 eV and 15%). For 3 that burn two precursors' ligands, the mean absolute error was 5.53 eV (8.9% of the mean size) in rev-vdW-DF2, 4.46 (7.1%) in r²SCAN+rVV10, 5.67 (9.1%) in optB88-vdW and 4.88 (7.8%) in RPBE. So rev-vdW-DF2 missed our pass mark (the same).", "Against 15 barriers of small molecules on Ru, Rh, Ir and NiAl, derived from measurements (three are those of functionals that match molecular beams, one of them RPBE), the mean absolute error was 0.41 eV (46% of the mean size) in rev-vdW-DF2, 0.50 (55%) in r²SCAN+rVV10, 0.35 (39%) in optB88-vdW and 0.16 (18%) in RPBE. On average rev-vdW-DF2 put the 7 from the gas 0.56 eV (77%) too low, the 5 splittings on the surface 0.29 eV (31%) too low and the 3 recombinations 0.28 eV (22%) too high. In rev-vdW-DF2, 29 differences between them of over 0.2 eV (0.87 on average) were 58% off, and 86% had the right sign. So rev-vdW-DF2 missed our pass mark (0.2 eV and 25%, with differences under 50% off and 85% right in sign). RPBE met it. Trends between faces are barely tested. No measured case had a halogen, a precursor or a large ligand, or was on Mo or a silicide.", "Against 9 binding energies of H, O and small molecules on Ru, Rh and Ir, derived from measurements, the mean absolute error was 0.33 eV (29% of the mean size) in rev-vdW-DF2, 0.49 (43%) in r²SCAN+rVV10, 0.33 (29%) in optB88-vdW and 0.29 (25%) in RPBE. In rev-vdW-DF2, all of them were too strong. RPBE's error is mostly that of NH₃ and two alkanes, which it binds too weakly or not at all. In rev-vdW-DF2, 7 differences between them of over 0.2 eV (0.61 on average) were 25% off, and 100% had the right sign. So rev-vdW-DF2 missed our pass mark (0.2 eV and 25%, with differences under 50% off and 85% right in sign). Trends between faces are barely tested. No measured case had a halogen, a precursor or a large ligand, or was on Mo or a compound."], "this_network": {"fragments": 22, "steps": {"with a saddle": 20, "with no saddle on their lowest proposed path": 2, "with an estimated top": 4, "dropped, since a fragment of theirs falls apart by itself": 2}, "layers": 4}, "how_steps_are_given": "Each functional's list is the reaction energy and the barrier (electronic, in eV), and log10 of the rate constant per second at 200, 300 and 400 °C. All are for the bare face, and count from reactants that lie apart, so crowding changes them. A rate is the constant times each reactant's coverage, and a landing's is for one site at its dose's pressure. The bonds and the prefactor are rev-vdW-DF2's, and the prefactor goes with the electronic barrier at 300 °C. The lists of fastest steps rank only scissions, chosen transfers and desorption, and not additions or most other reverse steps, which may be faster.", "cycle": {"simulation": "rev-vdW-DF2's at 400 °C", "outcome": "etching", "route": "A closed route for one unit of film, which doesn't run at any useful rate. It's pieced together from the commonest steps in any of that simulation's cycles, with a preference for taking up a co-reactant and for ordinary by-products.", "net": {"reaction": "MoF6(g) + B2H6(g) → Mo(s) + 2 BF3(g) + 3 H2(g)", "electronic energy, and free energy at 200, 300 and 400 °C with each gas at 1 bar, in eV": {"rev-vdW-DF2": [-4.82, -6.89, -7.26, -7.63], "r²SCAN+rVV10": [-4.89, -6.96, -7.33, -7.7], "optB88-vdW": [-4.65, -6.72, -7.09, -7.46], "RPBE": [-4.52, -6.59, -6.96, -7.32]}, "agreement": "The functionals agree on the sign at 300 °C, where they differ by up to 0.37 eV, or 5% of its mean size.", "by_other_methods": {"about": "Enthalpy at 298 K, partly from measurement. The gases and the solid's free atoms are in each method, in Gaussians, with rev-vdW-DF2's vibrations. The atoms condense by their elements' measured enthalpies of sublimation (CRC Handbook, 2000), and a compound forms from its elements in rev-vdW-DF2. It has no spin–orbit coupling, whose lowering of a heavy atom would put deposition further downhill. No rate or simulation uses it. Against the tabulated enthalpies of 12 reductions of gaseous halides and oxides by H₂, the mean absolute error was 0.46 eV (20% of the mean size) in ωB97M-V, 0.55 (23%) in ωB97M(2) and 0.35 (15%) in CCSD(T). So ωB97M-V missed our pass mark (0.5 eV and 15%). On the 26 reactions by which the slabs' methods were checked, the mean absolute error was 0.72 eV (21% of the mean size) in ωB97M-V, 0.85 (25%) in ωB97M(2) and 0.32 (9.4%) in CCSD(T). On the 3 that burn ligands, the mean absolute error was 1.68 eV (2.7% of the mean size) in ωB97M-V, 1.68 (2.7%) in ωB97M(2) and 0.32 (2.1%) in CCSD(T) (on the 1 that gave a value). No scored case had Rh or Ir.", "enthalpy_at_25_°C_eV": {"CCSD(T)": -7.82, "ωB97M-V": -7.38, "ωB97M(2)": -6.88}}}, "doses": [{"dose": "MoF6", "sum": "MoF6(g) + 2 B* → Mo(s) + 2 BF3(g)", "steps": [{"step": "MoF6(g) → MoF6*", "rev-vdW-DF2": [-3.25, 0.0, 3.7, 3.7, 3.7], "r²SCAN+rVV10": [-4.07, 0.0, 3.7, 3.7, 3.7], "optB88-vdW": [-3.51, 0.0, 3.7, 3.7, 3.7], "RPBE": [-2.6, 0.0, 3.7, 3.7, 3.7]}, {"step": "MoF6* → MoF5* + F*", "rev-vdW-DF2": [-2.36, 0.08, 10.4, 10.5, 10.6], "r²SCAN+rVV10": [-2.43, 0.0, 12.9, 12.7], "optB88-vdW": [-2.21, 0.06, 10.6, 10.7, 10.8], "RPBE": [-1.73, 0.35, 7.5, 8.1, 8.6], "bonds_at_the_saddle": "Mo–F 2.20 Å", "log10_prefactor": 11.2}, {"step": "MoF5* → MoF3* + 2 F*", "note": "Its lowest proposed path had no saddle. Any further barrier is the height of a pose on that path over the lowest one. In DFT further bonds parted beyond its top. No minimum was found for MoF4*, whose pieces stand for it.", "rev-vdW-DF2": [-2.02, 0.1], "r²SCAN+rVV10": [-1.79, 0.13], "optB88-vdW": [-2.01, 0.12], "RPBE": [-2.52, 0.15], "log10_prefactor": 14.0}, {"step": "MoF3* → MoF2* + F*", "rev-vdW-DF2": [0.0, 0.18, 11.0, 11.3, 11.5], "r²SCAN+rVV10": [0.08, 0.24, 10.3, 10.8, 11.1], "optB88-vdW": [-0.01, 0.17, 11.1, 11.4, 11.6], "RPBE": [-0.1, 0.1, 11.8, 12.0, 12.1], "bonds_at_the_saddle": "Mo–F 3.01 Å", "log10_prefactor": 12.9}, {"step": "MoF2* → MoF* + F*", "rev-vdW-DF2": [0.12, 0.29, 9.8, 10.4, 10.8], "r²SCAN+rVV10": [0.23, 0.38, 8.9, 9.6, 10.1], "optB88-vdW": [0.1, 10.0, 10.5, 10.9], "RPBE": [0.02, 0.21, 10.7, 11.1, 11.4], "bonds_at_the_saddle": "Mo–F 3.20 Å"}, {"step": "MoF* → Mo* + F*", "rev-vdW-DF2": [0.3, 0.48, 7.8, 8.7, 9.3], "r²SCAN+rVV10": [0.43, 0.6, 6.5, 7.7, 8.4], "optB88-vdW": [0.27, 0.45, 8.1, 8.9, 9.5], "RPBE": [0.21, 0.42, 8.5, 9.2, 9.8], "bonds_at_the_saddle": "Mo–F 3.62 Å", "log10_prefactor": 12.9}, {"step": "B* + F* → BF*", "times": "2", "rev-vdW-DF2": [0.12, 0.81, 3.7, 5.2, 6.2], "r²SCAN+rVV10": [0.18, 0.88, 2.9, 4.5, 5.7], "optB88-vdW": [0.16, 0.83, 3.5, 5.0, 6.1], "RPBE": [0.26, 0.96, 2.0, 3.8, 5.1], "bonds_at_the_saddle": "B–F 1.96 Å", "log10_prefactor": 12.3}, {"step": "BF* + F* → BF2*", "times": "2", "rev-vdW-DF2": [0.37, 0.8, 3.2, 4.7, 5.7], "r²SCAN+rVV10": [0.29, 0.75, 3.8, 5.2, 6.1], "optB88-vdW": [0.32, 0.82, 3.0, 4.5, 5.6], "RPBE": [0.49, 0.98, 1.3, 3.1, 4.4], "bonds_at_the_saddle": "F–B 1.90 Å", "log10_prefactor": 11.7}, {"step": "BF2* + F* → BF3*", "times": "2", "rev-vdW-DF2": [-0.18, 0.15, 10.5, 10.8, 11.0], "r²SCAN+rVV10": [-0.24, 0.14, 10.6, 10.9, 11.0], "optB88-vdW": [-0.18, 0.14, 10.6, 10.9, 11.1], "RPBE": [0.0, 0.25, 9.5, 9.9, 10.3], "bonds_at_the_saddle": "F–B 2.02 Å", "log10_prefactor": 12.1}, {"step": "BF3* → BF3(g)", "times": "2", "rev-vdW-DF2": [1.17, 1.17, 4.1, 6.2, 7.6], "r²SCAN+rVV10": [1.47, 1.47, 0.9, 3.6, 5.4], "optB88-vdW": [1.23, 1.23, 3.5, 5.7, 7.2], "RPBE": [0.52, 0.52, 11.0, 11.9, 12.4], "log10_prefactor": 16.5}, {"step": "Mo* → Mo(s)", "reaction_energy_eV": {"rev-vdW-DF2": -0.21, "r²SCAN+rVV10": -0.24, "optB88-vdW": -0.19, "RPBE": -0.17}}]}, {"dose": "B2H6", "sum": "B2H6(g) → 3 H2(g) + 2 B*", "steps": [{"step": "B2H6(g) → 2 BH3*", "rev-vdW-DF2": [-3.64, 0.0, 5.2, 5.1, 5.1], "r²SCAN+rVV10": [-4.04, 0.0, 5.2, 5.1, 5.1], "optB88-vdW": [-3.34, 0.0, 5.2, 5.1, 5.1], "RPBE": [-2.65, 0.0, 5.2, 5.1, 5.1]}, {"step": "BH3* → BH2* + H*", "times": "2", "rev-vdW-DF2": [-0.24, 0.27, 10.8, 11.2, 11.5], "r²SCAN+rVV10": [-0.31, 0.26, 10.8, 11.3, 11.6], "optB88-vdW": [-0.23, 0.3, 10.4, 10.9, 11.3], "RPBE": [-0.27, 0.27, 10.8, 11.2, 11.5], "bonds_at_the_saddle": "B–H 1.66 Å", "log10_prefactor": 13.6}, {"step": "BH2* → BH* + H*", "times": "2", "rev-vdW-DF2": [0.14, 0.47, 8.8, 9.6, 10.2], "r²SCAN+rVV10": [0.1, 0.46, 8.9, 9.6, 10.2], "optB88-vdW": [0.12, 0.49, 8.6, 9.4, 10.0], "RPBE": [0.09, 0.47, 8.7, 9.5, 10.1], "bonds_at_the_saddle": "B–H 1.82 Å", "log10_prefactor": 13.7}, {"step": "BH* → B* + H*", "times": "2", "rev-vdW-DF2": [0.05, 0.48, 7.9, 8.6, 9.2], "r²SCAN+rVV10": [-0.05, 0.43, 8.4, 9.1, 9.6], "optB88-vdW": [0.07, 0.53, 7.4, 8.2, 8.8], "RPBE": [0.03, 0.5, 7.6, 8.4, 9.0], "bonds_at_the_saddle": "B–H 1.86 Å", "log10_prefactor": 12.8}, {"step": "2 H* → H2*", "times": "3", "rev-vdW-DF2": [0.9, 1.0, 2.9, 4.7, 6.0], "r²SCAN+rVV10": [1.05, 1.12, 1.6, 3.7, 5.1], "optB88-vdW": [0.91, 1.03, 2.6, 4.5, 5.8], "RPBE": [0.9, 1.0, 2.9, 4.7, 6.0], "bonds_at_the_saddle": "H–H 1.21 Å", "log10_prefactor": 13.5}, {"step": "H2* → H2(g)", "times": "3", "rev-vdW-DF2": [0.22, 0.22, 12.4, 12.7, 12.9], "r²SCAN+rVV10": [0.3, 0.3, 11.6, 12.0, 12.3], "optB88-vdW": [0.19, 0.19, 12.8], "RPBE": [0.03, 0.03], "log10_prefactor": 14.7}]}]}, "competing_reactions": {"fastest_steps_of_each_reactant_and_ligand": {"MoF6*": [{"step": "MoF6* → MoF5* + F*", "values": "as above"}, {"step": "MoF6* + BH2* → MoF5* + BH2F*", "note": "Its top isn't a converged saddle, but is held where a learned potential's was.", "rev-vdW-DF2": [-1.75, 8.3, 8.8, 9.2], "r²SCAN+rVV10": [-1.81, 0.0, 11.8, 11.7, 11.7], "optB88-vdW": [-1.59, 8.3, 8.8, 9.2], "RPBE": [-0.91, 0.72, 3.6, 4.9, 5.9], "log10_prefactor": 11.3}, {"step": "MoF6* + H* → MoF5* + HF*", "note": "Its top isn't a converged saddle, but is held where a learned potential's was. In DFT further bonds parted beyond its top.", "rev-vdW-DF2": [-0.85, 8.2, 8.7, 9.1], "r²SCAN+rVV10": [-0.84, 0.02, 10.9, 11.0, 11.0], "optB88-vdW": [-0.62, 0.25, 8.5, 8.9, 9.3], "RPBE": [-0.18, 0.59, 4.9, 6.0, 6.8], "log10_prefactor": 11.1}, {"step": "MoF6* → MoF6(g)", "rev-vdW-DF2": [3.25, 3.25, -20.0, -14.2, -10.0], "r²SCAN+rVV10": [4.07, 4.07, -28.7, -21.3, -16.1], "optB88-vdW": [3.51, 3.51, -22.8, -16.4, -12.0], "RPBE": [2.6, 2.6, -13.2, -8.5, -5.2], "log10_prefactor": 14.4}], "BH3*": [{"step": "BH3* → BH2* + H*", "values": "as above"}, {"step": "BH3* + F* → BH2* + HF*", "rev-vdW-DF2": [1.27, 1.36, -0.6, 1.8, 3.5], "r²SCAN+rVV10": [1.28, 1.4, -1.1, 1.4, 3.1], "optB88-vdW": [1.37, 1.42, -1.3, 1.2, 3.0], "RPBE": [1.28, 1.41, -1.2, 1.3, 3.1], "bonds_at_the_saddle": "B–H 1.82 Å, H–F 1.16 Å", "log10_prefactor": 13.7}, {"step": "BH3* → BH3(g)", "rev-vdW-DF2": [2.84, 2.84, -13.5, -8.2, -4.6], "r²SCAN+rVV10": [3.1, 3.1, -16.3, -10.5, -6.5], "optB88-vdW": [2.64, 2.64, -11.3, -6.5, -3.1], "RPBE": [2.29, 2.29, -7.6, -3.4, -0.5], "log10_prefactor": 16.7}]}, "the_precursor_alone": {"about": "One dose and purge of the precursor on the clean face at 400 °C, in rev-vdW-DF2's simulation.", "gases_given_off_less_taken_up_per_nm2": {"MoF5(g)": 46, "MoF6(g)": -42, "MoF4(g)": 0.0057}, "left_on_each_nm2": {"F*": 20, "Mo*": 0.97}, "doubt": "For its gases to leave at 400 °C, the model's crowding has to weaken their binding: MoF5's by at least 2.2 eV. On a real face they may stay, or react in another way.", "one_of_its_routes": "MoF6(g) → MoF5(g) + F*", "steps": [{"step": "MoF6(g) → MoF6*", "values": "as above"}, {"step": "MoF6* → MoF5* + F*", "values": "as above"}, {"step": "MoF5* → MoF5(g)", "rev-vdW-DF2": [4.95, 4.95, -33.0, -24.0, -17.7], "r²SCAN+rVV10": [5.63, 5.63, -40.2, -29.9, -22.7], "optB88-vdW": [5.0, 5.0, -33.5, -24.4, -18.0], "RPBE": [3.46, 3.46, -17.2, -10.9, -6.5], "log10_prefactor": 19.5}]}, "by_thermodynamics": {"about": "Each reactant's most favourable overall reaction by itself or with the film, whatever its rate, among the calculated solids and this network's gases, by rev-vdW-DF2's free energy at 300 °C.", "MoF6": "none", "B2H6": {"reaction": "2 Mo(s) + B2H6(g) → 2 MoB(s) + 3 H2(g)", "electronic energy, and free energy at 200, 300 and 400 °C with each gas at 1 bar, in eV": {"rev-vdW-DF2": [-2.15, -3.48, -3.68, -3.89], "r²SCAN+rVV10": [-2.09, -3.41, -3.61, -3.82], "optB88-vdW": [-1.77, -3.1, -3.3, -3.51], "RPBE": [-1.76, -3.09, -3.29, -3.5]}, "agreement": "The functionals agree on the sign at 300 °C, where they differ by up to 0.39 eV, or 11% of its mean size."}}, "decomposition_in_the_gas": {"method": "Single points in Gaussian bases in our DFT code, on PBE0-D3(BJ) structures, for the single steps that a search with the learned potential OrbMol-v2 found likeliest. Saddles have transition-state theory's rates, and bonds that break without one a ceiling, from rejoining at every collision. The rates are for 10 Pa of the vapour in 100 Pa of N2, and are forward ones alone, so less is lost where the products rejoin. Surfaces, chains and routes of several steps aren't counted, and can be far faster. Against 5 measured rates of silanes' and aluminium alkyls' eliminations at high pressure, the rates were off by a mean factor of 18.1 in ωB97M-V, 19.8 in PBE0-D3(BJ) and 86.0 in r²SCAN-D4. As free-energy barriers, in ωB97M-V, 8 differences between them of over 0.2 eV (0.68 on average) were 29% off, and 100% had the right sign. So ωB97M-V missed our pass mark (tenfold, with differences under 50% off and 85% right in sign). No transition metal's rate was checked, nor the slowing at low pressure. These rates aren't in the simulation.", "MoF6": {"fastest_at_400_°C": "MoF6 → MoF5 + F", "log10 of a ceiling on the calculated channels' forward rate per second at 200, 300 and 400 °C": {"ωB97M-V": [-19.4, -12.8, -8.2], "PBE0-D3(BJ)": [-20.0, -13.2, -8.6], "r²SCAN-D4": [-26.0, -18.2, -12.8], "ωB97M(2)": [-21.4, -14.5, -9.6], "CCSD(T)": [-19.9, -13.2, -8.6]}}, "B2H6": {"fastest_at_400_°C": "BH3 → BH + H2", "doubts": ["These are the rates of the route through single BH3 alone, and neither the vapour's rate nor a ceiling on it: at 300 °C it's mostly oligomers, which may decompose far faster by themselves.", "The splitting of B2H6 isn't counted as decomposition. In ωB97M-V, under 0.1% of the formula units in 10 Pa are single BH3 at 100 °C, and 12.3% at 400 °C. The total lacks their reactions with each other, and the oligomers' own channels."], "log10 of the calculated channels' forward rate per second at 200, 300 and 400 °C": {"ωB97M-V": [-31.9, -23.5, -17.6], "PBE0-D3(BJ)": [-34.6, -25.7, -19.4], "r²SCAN-D4": [-33.9, -25.1, -19.0], "ωB97M(2)": [-32.9, -24.3, -18.2], "CCSD(T)": [-30.6, -22.4, -16.6]}}}}, "simulated_growth": {"about": "Simulated every 25 °C. Growth is the metal's atoms a nm² in the last cycle, and counts from 0.15. It's unlimited, as in chemical vapour deposition, if it's over 30 or if a dose of the precursor by itself still deposits over a quarter as much after 200 to 1,900 s of it, on the shared steps, which lack any traps or routes that this cycle's add. That deposit may then still be changing, by tenfold or more. What one reactant deposits otherwise is named at about that share, and etching is a net loss of the metal. Such rates assume an endless supply of gas. Self-limited growth needn't be saturated, since the cycle may clear the residues that stop a reactant by itself. A window is where growth is self-limited, the metal's share of the deposit is within 9 at.% of the film's, the precursor doesn't go on depositing with its residues, and no foreign solid is named. One is named only if it's favoured at the end of every dose (in unlimited growth, of the precursor's), among the elements and the incomplete set of compounds, nearly all binary, that were calculated. The face also has to hold over one atom a nm² of each of its foreign elements, even if only in whole ligands, so a solid may be favoured within a window too. Of several, the one that gains most for each of its atoms is named, though another may be more stable. All four functionals put every checked deposition from a halide, a carbonyl or RuO4 too far uphill, by about half of its enthalpy's mean size, so a lack of growth, or etching, may be false even where they agree.", "doubt": "MoF5 leaves as fast as its vapour pressure in the model allows at 50 °C in r²SCAN+rVV10. That rate is an upper bound, and the pressure can be several powers of ten off, so any etching, onset or end of growth there is unsure. At 75 °C in RPBE the cycles don't settle, but swing, and their mean is given. Such swings need the model's uniform layer, and may not be real. Near or below the simulated amounts of B* and F*, DFT's layers rebuild the face or react, so their saturation is unsure, and a real face may go on reacting.", "rev-vdW-DF2": {"outcomes": {"50 °C": "no growth of Mo, with solid MoB2 favoured", "75 °C": "etching, with solid MoB favoured", "100 to 125 °C": "no growth of Mo, with solid MoB favoured", "150 to 650 °C": "etching"}, "°C": [100, 150, 200, 250, 300, 350, 400], "Mo in a cycle": [-0.095, -0.25, -3.9, -3.6, -3.0, -3.1, -4.9], "Mo from the precursor alone": [0, 0, 0, 0, 0, 0, 0], "at_125_°C_where_the_cycles_give_no_growth": {"left_on_each_nm2": {"B*": 24, "MoF3*": 4.0, "H*": 0.22, "Mo*": 0.084}}}, "r²SCAN+rVV10": {"outcomes": {"50 °C": "no growth of Mo, with solid MoB favoured", "75 to 100 °C": "no growth of Mo, with solid MoB2 favoured", "125 °C": "etching, with solid MoB favoured", "150 to 650 °C": "etching"}, "°C": [100, 150, 200, 250, 300, 350, 400], "Mo in a cycle": [0, -3.1, -3.2, -3.4, -3.6, -3.1, -2.8], "Mo from the precursor alone": [0, 0, 0, 0, 0, 0, 0], "at_100_°C_where_the_cycles_give_no_growth": {"left_on_each_nm2": {"B*": 24, "MoF3*": 4.0, "H*": 3.9, "MoF2*": 0.11}}}, "optB88-vdW": {"outcomes": {"50 °C": "etching, with solid MoB2 favoured", "75 to 125 °C": "etching, with solid MoB favoured", "150 to 650 °C": "etching"}, "°C": [100, 150, 200, 250, 300, 350, 400], "Mo in a cycle": [-0.66, -3.1, -3.9, -3.5, -2.9, -2.9, -3.6], "Mo from the precursor alone": [0, 0, 0, 0, 0, 0, 0]}, "RPBE": {"outcomes": {"50 °C": "no growth of Mo, with solid MoB2 favoured", "75 °C": "no growth of Mo, with solid MoB favoured", "100 to 125 °C": "etching, with solid MoB favoured", "150 to 650 °C": "etching"}, "°C": [100, 150, 200, 250, 300, 350, 400], "Mo in a cycle": [-3.6, -5.3, -200, -140, -110, -180, -400], "Mo from the precursor alone": [0, 0, -220, -160, -130, -200, -420], "where_the_layer_swings_from_cycle_to_cycle_so_that_the_last_ones'_mean_is_given": "75 °C", "at_75_°C_where_the_cycles_give_no_growth": {"left_on_each_nm2": {"B*": 24, "MoF3*": 3.5, "MoF2*": 0.58, "H*": 0.3}}}, "rev-vdW-DF2, if every adsorbate crowds every other": {"50 °C": "no growth of Mo", "75 to 125 °C": "no growth of Mo, with solid MoB favoured", "150 to 250 °C": "no growth of Mo", "275 to 375 °C": "etching", "400 °C": "no growth of Mo, with solid MoB favoured", "425 to 650 °C": "no growth of Mo, with solid MoB2 favoured"}, "rev-vdW-DF2, if a metal atom can join or leave the film with one halogen, as at a kink": {"50 °C": "no growth of Mo, with solid MoB favoured", "75 °C": "etching, with solid MoB favoured", "100 to 125 °C": "no growth of Mo, with solid MoB favoured", "150 to 650 °C": "etching"}}, "one_simulated_cycle": {"about": "Cycle 3 of rev-vdW-DF2's simulation at 400 °C, on each nm². Only the largest amounts are given.", "doses": [{"dose": "MoF6", "gases_given_off_less_taken_up": {"MoF5(g)": 120, "MoF6(g)": -110, "BF3(g)": 24, "MoF4(g)": 0.5}, "left_after_its_purge": {"F*": 20, "Mo*": 0.97}}, {"dose": "B2H6", "gases_given_off_less_taken_up": {"H2(g)": 45, "BF3(g)": 4.5, "BH3(g)": -4.1, "BHF2(g)": 1.5, "BH2F(g)": 0.68, "HF(g)": 0.097}, "left_after_its_purge": {"B*": 24, "F*": 2.0, "Mo*": 0.97, "MoF*": 0.72, "MoF2*": 0.054}}]}, "simulated_window_up_to_400_°C": {"rev-vdW-DF2": "none", "r²SCAN+rVV10": "none", "optB88-vdW": "none", "RPBE": "none", "agreement": "No functional has one.", "rev-vdW-DF2, if every adsorbate crowds every other": "none", "rev-vdW-DF2, if a metal atom can join or leave the film with one halogen, as at a kink": "none"}}